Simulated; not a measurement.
{"formula": "CdSnF6", "space_group": "R-3", "property": "electric field gradients and quadrupole couplings", "method": {"name": "r²SCAN", "program": "dft", "known_error": "In our tests on 74 crystals, 83 quadrupole couplings of various elements lay typically 10% from the measured ones, and within 25% four times in five, though small ones can be far off."}, "notes": ["The gradients are for atoms at rest. Vzz is the tensor's principal value of largest size.", "Spin–orbit coupling is left out, which can move the gradients at and beside Sn. In our tests it moved some heavy elements' by next to nothing, and Bi's in Bi₂Se₃ by over half.", "The remaining notes are on the crystal's structure and ground state.", "The gap of a halide in r²SCAN is typically 25 to 35% too narrow, by our tests."], "structure": {"cell": {"a": 5.287, "c": 14.849}, "sites": [["Cd", "3a", 0, 0, 0], ["Sn", "3b", 0, 0, 0.5], ["F", "18f", 0.0158, 0.3109, 0.5775]], "relaxed_in": "r²SCAN", "starting_structure": "a calculated one from the Materials Project"}, "values": {"sites": {"Cd": {"Vzz_1e21_V_per_m2": -1.85, "asymmetry": 0.0, "Vzz_axis": "along c"}, "Sn": {"Vzz_1e21_V_per_m2": -1.27, "asymmetry": 0.0}, "F": {"Vzz_1e21_V_per_m2": 13.0, "asymmetry": 0.22}}}, "ground_state": {"method": "r²SCAN", "program": "dft", "energy_above_hull_meV_per_atom": 0, "magnetic_order": "none"}, "run_times": {"this_property": ["r²SCAN single point with electric field gradients (8 atoms, 7×7×7 k-mesh): 7 s on 4 vCPUs (AMD EPYC)."]}}